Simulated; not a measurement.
{"formula": "CoSb2O6", "space_group": "P321", "property": "effective masses", "method": {"name": "r²SCAN+U without spin–orbit coupling or phonons, as the bare bands' conductivity masses, averaged over each edge's carriers at 300 K", "program": "The DFT code and BoltzTraP2 26.3.1"}, "notes": ["A carrier's mass is the harmonic mean over directions.", "The distance to the next band is the least at one k-point, among the states within 0.1 eV of the edge.", "A density-of-states mass is that of one band with both spins which would hold as many carriers.", "The moments are held in their order, which a real crystal may have lost at 300 K. Another order, even of nearly the same energy, can halve or double a heavy mass.", "These masses can depend strongly on the U, and with the same U two codes differed by a quarter in one of our tests. Real carriers in such a crystal may hop as small polarons, which are left out.", "The remaining notes are on the crystal's structure and ground state.", "In our tests on oxides, the gap in r²SCAN with a U missed measured ones by 0.5 eV on average, and was about as often too wide as too narrow.", "r²SCAN+U can choose the wrong magnetic order, or give one to a crystal that really has none."], "caution": "Some of these results are doubtful; see the notes after them.", "values": {"electron_mass_mₑ": 0.23, "electron_masses_by_direction_mₑ": {"in the ab plane": 0.24, "along c": 0.23}, "electron_density_of_states_mass_mₑ": 0.19, "effective_density_of_conduction_states_at_300_K_per_cm3": 2.1e+18, "conduction_bottom_at": "Γ", "distance_to_the_next_conduction_band_of_its_spin_eV": 3.06, "distance_to_the_conduction_bottom_of_the_other_spin_eV": 0.02, "hole_mass_mₑ": 12, "hole_masses_by_direction_mₑ": {"in the ab plane": 13, "along c": 12}, "hole_density_of_states_mass_mₑ": 9.3, "effective_density_of_valence_states_at_300_K_per_cm3": 7.1e+20, "valence_top_at": "M", "distance_to_the_next_valence_band_of_its_spin_eV": 0.0, "distance_to_the_valence_top_of_the_other_spin_eV": 0.06}, "structure": {"cell": {"a": 8.758, "c": 4.451}, "sites": [["Co", "1a", 0, 0, 0], ["Co", "2d", "1/3", "2/3", 0.4965], ["Sb", "3e", 0.3499, 0, 0], ["Sb", "3f", 0.684, 0, 0.5], ["O", "6g", 0.1068, 0.2298, 0.2378], ["O", "6g", 0.1037, 0.5638, 0.2541], ["O", "6g", 0.2152, 0.4368, 0.7394]], "relaxed_in": "r²SCAN+U (U = 2.3 eV on Co)", "starting_structure": "a calculated one from the Alexandria database"}, "ground_state": {"method": "r²SCAN+U", "program": "dft", "energy_above_hull_meV_per_atom": 77, "magnetic_order": "ferrimagnetic", "kind_of_order_is_decided_in_this_method": false}, "notes_on_the_results": {"notes": ["HSE06 puts the valence top at K, so the holes' masses may differ from these.", "The gap of these bands, 0.38 eV, is well under HSE06's, 1.00, but HSE06 can overstate the gaps of such compounds, so either may be the nearer.", "The real crystal may be a metal, without these band edges.", "The remaining notes are on the crystal's structure and ground state.", "The crystal lies 77 meV per atom above another structure of this formula, a measured one (COD 1530639) in space group P4_2/mnm.", "The magnetic order is undecided, since the lowest states are too close to rank with confidence.", "The gap depends on the order: in r²SCAN+U and on the same k-points, another state, with opposed spins and no net moment, has a gap that is 0.06 eV narrower."], "on_the_method": {"known_error": "We have no test on magnets or on bands as narrow as its holes', whose masses depend strongly on the functional and the U, and whose real carriers often hop as small polarons."}}, "run_times": {"this_property": ["r²SCAN+U single point with band energies, 6 runs (27 atoms, 180 k-points, spin-polarised): from 1.8 min (bands at 44 k-points) to 4.8 min (bands at 320 k-points) on 16 vCPUs (Intel Xeon), summing to 19 min.", "BoltzTraP2, band interpolation and Boltzmann transport (27 atoms, 14 bands, 403 irreducible k-points): 30 s on 4 vCPUs (AMD EPYC).", "Together these used 5.1 vCPU-hours."]}}